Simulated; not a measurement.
{"formula": "Sc6CSb2", "space_group": "Fm-3m", "property": "relaxed structure and formation energy", "method": {"name": "r²SCAN", "program": "dft", "known_error": "On compounds other than oxides and halides in our tests, it missed measured formation enthalpies by 0.06 eV per atom and volumes by 1.6% on average. Its competing phases and elements may have used any of our builds. Put on one zero, their energies agreed within 0.13 meV per atom in nine of ten, but about one magnetic run in fifty ended in another state."}, "notes": ["A learned potential took the relaxation's first steps, and DFT finished it. No distortion of lower symmetry was looked for, except any that an order of spins or orbitals brings, so the crystal may be unstable against one.", "The values with spin–orbit coupling rest on a further run, with no atom moved and the spins started along c. All the others leave it out.", "The hull is built from a list of measured and predicted phases of these elements, in the same method. Most of those were relaxed by a learned potential and then loosely by DFT, which in a few left the potential's cell as it was.", "In our tests the cohesive energies of 22 transition metals missed by 0.4 eV per atom on average, and a compound carries its elements' errors in proportion.", "The states at the Fermi level are averaged over about 0.1 eV.", "The formation energy is relative to hcp Sc (ferromagnetic in r²SCAN, unlike the real metal; the moments lower that metal by about 40 meV per Sc atom), graphite and rhombohedral Sb.", "Our list of phases has no other structure of this formula, so none was compared."], "caution": "Some of these results are doubtful; see the notes after them.", "values": {"formation_energy_eV_per_atom": -0.72, "energy_above_hull_meV_per_atom": 76, "cohesive_energy_eV_per_atom": 4.82, "band_gap_eV": 0.0, "states_at_fermi_level_per_eV_per_atom": 0.52, "unenhanced_sommerfeld_coefficient_mJ_per_K2_per_mol_of_atoms": 1.23, "density_g_per_cm3": 4.76, "volume_Å3_per_atom": 20.37, "magnetic_order": "ferromagnetic", "kind_of_order_is_decided_in_this_method": false, "net_moment_μB_per_formula_unit": 4.05, "formation_energy_with_spin_orbit_eV_per_atom": -0.719, "band_gap_with_spin_orbit_eV": 0.0, "states_at_fermi_level_with_spin_orbit_per_eV_per_atom": 0.54, "dimensions_of_bonding": 3, "is_polar": false, "nearest_neighbours_Å": {"Sc–C": 2.25, "Sc–Sb": 3.19}, "neighbours": {"Sc": "1 C at 2.25 Å, 8 Sc (4 at 3.18 and 4 at 3.19 Å) and 4 Sb at 3.19 Å", "C": "6 Sc at 2.25 Å [CSc₆ octahedron]", "Sb": "12 Sc at 3.19 Å [cuboctahedron]"}, "lowest_mixture_of_other_formulas": [{"formula": "Sc3CSb", "space_group": "Pm-3m", "share_of_atoms": 0.556, "formation_energy_eV_per_atom": -0.895, "structure_is_from": "OQMD"}, {"formula": "Sc2Sb", "space_group": "P4/nmm", "share_of_atoms": 0.333, "formation_energy_eV_per_atom": -0.899, "structure_is_from": "the Materials Project"}, {"formula": "Sc", "share_of_atoms": 0.111}], "energy_above_that_mixture_meV_per_atom": 76}, "structure": {"cell": {"a": 9.017}, "sites": [["Sc", "24e", 0.2496, 0, 0], ["C", "4a", 0, 0, 0], ["Sb", "8c", 0.25, 0.25, 0.25]], "relaxed_in": "r²SCAN", "before_relaxation": {"source": "a calculated one from the Alexandria database", "space_group": "Fm-3m", "cell": {"a": 9.037}, "sites": [["Sc", "24e", 0.2467, 0, 0], ["C", "4a", 0, 0, 0], ["Sb", "8c", 0.25, 0.25, 0.25]]}}, "notes_on_the_results": {"notes": ["The magnetic order is undecided, since the lowest states are too close to rank with confidence. DFT often gives a metal weak moments that the real one lacks, so this one's may not be real."]}, "run_times": {"relaxation_and_ground_state": ["The learned potential PET-MAD, first guess at the structure, which DFT may not use (9 atoms): 11 s on 4 vCPUs (AMD EPYC).", "r²SCAN single point, 7 runs (9 atoms): from 6 s (6×6×6 k-mesh, light settings) to 22 s (6×6×6 k-mesh, spin-polarised, light settings) on 4 vCPUs, summing to 1.7 min.", "r²SCAN single point, 6 runs (18 atoms, spin-polarised): from 5 s (108 k-points, light settings) to 18 s (256 k-points) on 16 vCPUs (AMD EPYC), summing to 70 s.", "r²SCAN relaxation, 2 runs (spin-polarised): 12 s (9 atoms, 6×6×6 k-mesh, 5 steps) and 36 s (18 atoms, 108 k-points, 6 steps) on 16 vCPUs (AMD EPYC).", "r²SCAN relaxation (9 atoms, 6×6×6 k-mesh, 4 steps): 10 s on 4 vCPUs (AMD EPYC).", "r²SCAN single point with band energies (9 atoms, 8×8×8 k-mesh, bands at 68 k-points, spin-polarised): 13 s on 16 vCPUs (AMD EPYC).", "r²SCAN single point with density of states (9 atoms, 5×5×5 k-mesh, 10×10×10 k-mesh for the density of states, spin-polarised): 18 s on 4 vCPUs (AMD EPYC).", "r²SCAN+SOC single point with density of states (9 atoms, 5×5×5 k-mesh, 10×10×10 k-mesh for the density of states): 30 s on 16 vCPUs (AMD EPYC).", "Together these used 52 vCPU-minutes."]}}